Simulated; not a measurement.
{"formula": "CuP3O9", "space_group": "Cc", "property": "electric field gradients and quadrupole couplings", "method": {"name": "r²SCAN", "program": "dft", "known_error": "In our tests on 74 crystals, none a known magnet or with a U, 83 quadrupole couplings lay typically 10% from the measured ones, but small ones can be far off, and in four salts with nearly degenerate d orbitals Fe's Mössbauer splittings were mostly 1.6 to 3 times too large."}, "notes": ["The gradients are for atoms at rest. Vzz is the tensor's principal value of largest size. A coupling is the size of eQVzz/h, for the isotope's tabulated quadrupole moment Q (Stone, IAEA, INDC(NDS)-0833, 2021). A site's number counts its element's sites in the structure's order.", "The gradients are those of the magnetic state, whose order, uneven filling of the orbitals or slight distortion can give a site a gradient or an asymmetry that the structure's symmetry forbids. Where it makes a site's atoms differ, the largest is given. An NQR line leaves out the hyperfine field of that order, which would split it.", "The remaining notes are on the crystal's structure and ground state.", "r²SCAN can choose the wrong magnetic order, or give one to a crystal that really has none."], "caution": "Some of these results are doubtful; see the notes after them.", "values": {"sites": {"Cu": {"Vzz_1e21_V_per_m2": -1.1, "asymmetry": 0.24, "Vzz_axis": "at 73° to its shortest bond (to O)", "isotope": "63Cu", "quadrupole_coupling_size_MHz": 5.86, "highest_NQR_line_MHz": 2.96}, "P1": {"Vzz_1e21_V_per_m2": -6.32, "asymmetry": 0.57}, "P2": {"Vzz_1e21_V_per_m2": -6.65, "asymmetry": 0.88}, "P3": {"Vzz_1e21_V_per_m2": -6.79, "asymmetry": 0.58}, "O1": {"Vzz_1e21_V_per_m2": 9.91, "asymmetry": 0.51, "isotope": "17O", "quadrupole_coupling_size_MHz": 6.13, "highest_NQR_line_MHz": 1.76}, "O2": {"Vzz_1e21_V_per_m2": 10.3, "asymmetry": 0.52, "isotope": "17O", "quadrupole_coupling_size_MHz": 6.35, "highest_NQR_line_MHz": 1.82}, "O3": {"Vzz_1e21_V_per_m2": 10.6, "asymmetry": 0.61, "isotope": "17O", "quadrupole_coupling_size_MHz": 6.56, "highest_NQR_line_MHz": 1.85}, "O4": {"Vzz_1e21_V_per_m2": 14.6, "asymmetry": 0.29, "isotope": "17O", "quadrupole_coupling_size_MHz": 9.02, "highest_NQR_line_MHz": 2.66}, "O5": {"Vzz_1e21_V_per_m2": 15.6, "asymmetry": 0.18, "isotope": "17O", "quadrupole_coupling_size_MHz": 9.66, "highest_NQR_line_MHz": 2.88}, "O6": {"Vzz_1e21_V_per_m2": 14.9, "asymmetry": 0.24, "isotope": "17O", "quadrupole_coupling_size_MHz": 9.21, "highest_NQR_line_MHz": 2.73}, "O7": {"Vzz_1e21_V_per_m2": 10.4, "asymmetry": 0.38, "isotope": "17O", "quadrupole_coupling_size_MHz": 6.44, "highest_NQR_line_MHz": 1.88}, "O8": {"Vzz_1e21_V_per_m2": 10.4, "asymmetry": 0.46, "isotope": "17O", "quadrupole_coupling_size_MHz": 6.45, "highest_NQR_line_MHz": 1.86}, "O9": {"Vzz_1e21_V_per_m2": 10.4, "asymmetry": 0.47, "isotope": "17O", "quadrupole_coupling_size_MHz": 6.44, "highest_NQR_line_MHz": 1.86}}}, "structure": {"cell": {"a": 12.91, "b": 6.388, "c": 9.269, "beta": 126.81}, "sites": [["Cu", "4a", 0, 0.2398, 0], ["P", "4a", 0.1345, 0.1022, 0.8203], ["P", "4a", 0.2435, 0.4534, 0.7368], ["P", "4a", 0.3646, 0.086, 0.6791], ["O", "4a", 0.0211, 0.1115, 0.8257], ["O", "4a", 0.1211, 0.038, 0.1813], ["O", "4a", 0.1546, 0.4017, 0.0852], ["O", "4a", 0.1629, 0.3303, 0.7866], ["O", "4a", 0.2659, 0.0539, 0.01], ["O", "4a", 0.2802, 0.2855, 0.6477], ["O", "4a", 0.3584, 0.4602, 0.4103], ["O", "4a", 0.3975, 0.0235, 0.3444], ["O", "4a", 0.4754, 0.1461, 0.6769]], "relaxed_in": "r²SCAN", "starting_structure": "a calculated one from the Alexandria database"}, "ground_state": {"method": "r²SCAN", "program": "dft", "energy_above_hull_meV_per_atom": 20, "magnetic_order": "ferromagnetic", "kind_of_order_is_decided_in_this_method": false}, "notes_on_the_results": {"notes": ["By Löwdin's projections, Cu's d orbitals hold 8.87 electrons, and dxy + dx²−y² − (dxz + dyz)/2 − dz² is −0.04, with z along the axis of Vzz. These counts move charge from anions to cations, so they compare only between sites with like neighbours, and to about 0.03 electron. A positive imbalance makes Vzz more positive, but uneven p orbitals, which aren't counted, often outweigh it.", "Where the asymmetry is near 1, Vzz's sign and axis say little.", "The remaining notes are on the crystal's structure and ground state.", "The magnetic order is undecided, since the lowest states are too close to rank with confidence.", "The gap depends on the order: in r²SCAN and on the same k-points, another state, with opposed spins and no net moment, has a gap that is 0.15 eV wider.", "Without a U, the gap in r²SCAN of a compound with moments on an open d shell can be several times too narrow."]}, "run_times": {"this_property": ["r²SCAN single point with electric field gradients (26 atoms, 144 k-points, spin-polarised): 57 s on 16 vCPUs (AMD EPYC).", "r²SCAN single point (26 atoms, 144 k-points, spin-polarised): 71 s on 16 vCPUs (AMD EPYC).", "Together these used 34 vCPU-minutes."]}}